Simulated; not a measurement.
{"material": "amorphous Y₂O₃ on SiGe₃", "family": "amorphous insulators on silicon, germanium and other cubic channels", "design": {"channel": "SiGe3", "host": "Y", "guest": null, "share": 0.1, "nitrogen": 0}, "what": "one periodic stack of amorphous Y₂O₃ and SiGe₃(001), with two interfaces", "formula": "Y46Ge64O85Si24", "method": "A stack is periodic, with two abrupt interfaces on SiGe₃(001), and has no native oxide, interlayer, hydrogen or fixed charge. The insulator has just enough extra anions to take the electrons of the faces' cut bonds. The channel is an unstrained, ordered cell of eight atoms, and not a random alloy. The insulator was melted and quenched between the faces by the learned potential PET-MAD, with every mass set to 25 u, under restraints that keep the channel whole, its back bonds free of anions, the anions apart and the film unpolarised. Then r²SCAN relaxed it for up to about eight steps at one k-point, with the channel's inner planes held, and lined up the two sides by the potentials at their atoms. The insulator's edges are medians over 6 cells of the glass alone, which PET-MAD quenched and r²SCAN relaxed. They are from PBE0 with 1/ε∞ of exact exchange, in one snapshot of PET-MAD's zero-point and 300 K vibrations. The channel's edges are HSE06's at r²SCAN's lattice, with the valence edge raised as spin–orbit coupling raises r²SCAN's. The code is our DFT code, but for the channel's lattice and spin–orbit shift and the glass's ε∞, which are VASP's.", "check_against_measurements": {"summary": "This method failed its check, against internal photoemission from one group on 12 channels and photoemission from seven groups on silicon. Between channels, a change in the insulator's conduction edge over the channel's valence edge was 0.68 eV off (root mean square), where 0.5 was allowed and predicting no change gives 0.70. A change of insulator was 0.69 eV off for electrons, against 0.64, and 0.87 for holes, against 0.92. Without silica, both were about twice as far off as predicting no change. Against internal photoemission, the conduction edges of insulators other than silica lay 0.5 eV too low on silicon, on average, and 0.5 eV too high on germanium. Barriers for holes were 0.7 eV too high on average, and Al₂O₃'s and HfO₂'s on silicon 0.9 to 2.3 eV too high. Nine of the alloy channels weren't compared, SiGe among them. The channel's gap, which the barrier for electrons subtracts, is unchecked, as are the density, the permittivity and the bonds.", "properties": {}}, "caveats": ["The potential feels no long-range field, and it sets where the ions near the interface end up, and so the interface's dipole. Melting eight pairs again in r²SCAN moved their mean barriers by up to 0.7 eV, and the standard errors leave that out.", "A stack has a gap if r²SCAN gives it over 0.3 eV at its one k-point. The others are averaged in, and the mean is unsound if they are the majority.", "By our own rule, a cell is partly crystallised if its cations' strongest Bragg peak is over half a perfect crystal's. Glassy ones have 0.15 to 0.4 of it, and some lie between.", "The hybrid's gaps of these glasses can miss those of real films by about 2 eV either way. Silica's is 9.9 eV against a measured 8.9 (Afanas'ev and Stesmans, 2000)."], "this_stack": {"electron_barrier_ev": 2.083, "hole_barrier_ev": 2.562, "r2scan_gap_at_one_k_point_ev": 1.042}, "mean_of_all_stacks": {"electron_barrier_ev": 2.271, "hole_barrier_ev": 2.374, "percent_with_a_gap": 100.0}, "partly_crystallised": false, "strongest_bragg_peak_of_the_cations": 0.396, "mean_atom_of_the_channel_faces": {"bonds_to_insulator_anions": 2.062, "bonds_to_insulator_cations": 0.0, "bonds_along_the_face": 0.0, "share_with_under_four_bonds": 0.0}, "largest_force_left_ev_angstrom": 0.18, "quench_ps": 13.8, "structure_from_learned_potential": {"lattice_angstrom": [[11.229, 0.0, 0.0], [0.0, 11.229, 0.0], [0.0, 0.0, 31.531]], "sites_fractional": [["Ge", 0.0246, 0.03, 0.4394], ["Ge", 0.2238, 0.247, 0.4497], ["Ge", 0.009, 0.4979, 0.4392], ["Ge", 0.2787, 0.7831, 0.4486], ["Ge", 0.4944, 0.9873, 0.4443], ["Ge", 0.7787, 0.3044, 0.4587], ["Ge", 0.5194, 0.5188, 0.4398], ["Ge", 0.7352, 0.7247, 0.4444], ["Ge", 0.3748, 0.1345, 0.4052], ["Ge", 0.3747, 0.6336, 0.4004], ["Ge", 0.8692, 0.1436, 0.4009], ["Ge", 0.8778, 0.6249, 0.3976], ["Si", 0.1335, 0.3752, 0.3967], ["Si", 0.1386, 0.885, 0.4002], ["Si", 0.6402, 0.3778, 0.4017], ["Si", 0.6324, 0.8766, 0.4], ["Si", 0.2576, 0.0067, 0.3571], ["Si", 0.2536, 0.5039, 0.3565], ["Si", 0.7555, 0.0037, 0.3574], ["Si", 0.7525, 0.4997, 0.3556], ["Ge", 0.0025, 0.2528, 0.3548], ["Ge", 0.0073, 0.7582, 0.3574], ["Ge", 0.5063, 0.2542, 0.3593], ["Ge", 0.5045, 0.7551, 0.3561], ["Ge", 0.1264, 0.1236, 0.3116], ["Ge", 0.3736, 0.3764, 0.3116], ["Ge", 0.1264, 0.6236, 0.3116], ["Ge", 0.3736, 0.8764, 0.3116], ["Ge", 0.6264, 0.1236, 0.3116], ["Ge", 0.8736, 0.3764, 0.3116], ["Ge", 0.6264, 0.6236, 0.3116], ["Ge", 0.8736, 0.8764, 0.3116], ["Ge", 0.0014, 0.9986, 0.2661], ["Ge", 0.2486, 0.2514, 0.2661], ["Ge", 0.0014, 0.4986, 0.2661], ["Ge", 0.2486, 0.7514, 0.2661], ["Ge", 0.5014, 0.9986, 0.2661], ["Ge", 0.7486, 0.2514, 0.2661], ["Ge", 0.5014, 0.4986, 0.2661], ["Ge", 0.7486, 0.7514, 0.2661], ["Ge", 0.3736, 0.1236, 0.2216], ["Ge", 0.3736, 0.6236, 0.2216], ["Ge", 0.8736, 0.1236, 0.2216], ["Ge", 0.8736, 0.6236, 0.2216], ["Si", 0.1264, 0.3764, 0.2216], ["Si", 0.1264, 0.8764, 0.2216], ["Si", 0.6264, 0.3764, 0.2216], ["Si", 0.6264, 0.8764, 0.2216], ["Si", 0.2486, 0.9986, 0.1781], ["Si", 0.2486, 0.4986, 0.1781], ["Si", 0.7486, 0.9986, 0.1781], ["Si", 0.7486, 0.4986, 0.1781], ["Ge", 0.0014, 0.2514, 0.1781], ["Ge", 0.0014, 0.7514, 0.1781], ["Ge", 0.5014, 0.2514, 0.1781], ["Ge", 0.5014, 0.7514, 0.1781], ["Ge", 0.1264, 0.1236, 0.1336], ["Ge", 0.3736, 0.3764, 0.1336], ["Ge", 0.1264, 0.6236, 0.1336], ["Ge", 0.3736, 0.8764, 0.1336], ["Ge", 0.6264, 0.1236, 0.1336], ["Ge", 0.8736, 0.3764, 0.1336], ["Ge", 0.6264, 0.6236, 0.1336], ["Ge", 0.8736, 0.8764, 0.1336], ["Ge", 0.0062, 0.9965, 0.0864], ["Ge", 0.2533, 0.2469, 0.0873], ["Ge", 0.0015, 0.5025, 0.0869], ["Ge", 0.2505, 0.7467, 0.0842], ["Ge", 0.5052, 0.0009, 0.0887], ["Ge", 0.748, 0.2499, 0.0871], ["Ge", 0.5054, 0.5002, 0.0854], ["Ge", 0.7475, 0.75, 0.0874], ["Ge", 0.3867, 0.1244, 0.042], ["Ge", 0.3783, 0.6169, 0.0369], ["Ge", 0.8712, 0.1185, 0.0436], ["Ge", 0.8682, 0.6231, 0.0414], ["Si", 0.1341, 0.3792, 0.0451], ["Si", 0.1306, 0.8768, 0.0386], ["Si", 0.6403, 0.3843, 0.0406], ["Si", 0.6358, 0.8878, 0.0445], ["Si", 0.2798, 0.9849, 0.9987], ["Si", 0.2724, 0.4627, 0.9956], ["Si", 0.7763, 0.9818, 0.996], ["Si", 0.7812, 0.4793, 0.9929], ["Ge", 0.9893, 0.2649, 0.0058], ["Ge", 0.9774, 0.7633, 0.9969], ["Ge", 0.5009, 0.2732, 0.9976], ["Ge", 0.4959, 0.7809, 0.0008], ["O", 0.595, 0.911, 0.8179], ["O", 0.1353, 0.8551, 0.6967], ["Y", 0.6914, 0.3017, 0.7665], ["Y", 0.4604, 0.7709, 0.8154], ["O", 0.8995, 0.4133, 0.5758], ["O", 0.6052, 0.2734, 0.574], ["Y", 0.0333, 0.5158, 0.613], ["O", 0.9033, 0.8707, 0.6543], ["O", 0.5829, 0.7728, 0.9544], ["O", 0.8961, 0.3899, 0.9824], ["O", 0.4333, 0.7628, 0.886], ["O", 0.4986, 0.7011, 0.6362], ["Y", 0.8363, 0.0117, 0.8161], ["Y", 0.3159, 0.6033, 0.8988], ["O", 0.1001, 0.8755, 0.5637], ["O", 0.7053, 0.0828, 0.8679], ["O", 0.5717, 0.0803, 0.6265], ["O", 0.3862, 0.889, 0.469], ["Y", 0.5579, 0.4346, 0.5413], ["O", 0.4589, 0.0301, 0.8948], ["Y", 0.3571, 0.2012, 0.9138], ["Y", 0.0571, 0.1382, 0.8905], ["O", 0.0025, 0.0896, 0.6938], ["O", 0.4761, 0.7626, 0.7447], ["Y", 0.6257, 0.6376, 0.9058], ["O", 0.388, 0.0336, 0.7948], ["Y", 0.6283, 0.2717, 0.6441], ["O", 0.7158, 0.3795, 0.5047], ["O", 0.0099, 0.9959, 0.7812], ["O", 0.7421, 0.0455, 0.5577], ["Y", 0.1288, 0.6525, 0.8186], ["O", 0.5874, 0.1353, 0.7618], ["Y", 0.2872, 0.9195, 0.5538], ["Y", 0.2611, 0.5195, 0.5178], ["O", 0.129, 0.1265, 0.4659], ["O", 0.6783, 0.5674, 0.561], ["O", 0.9139, 0.6103, 0.6594], ["O", 0.4112, 0.0207, 0.6978], ["O", 0.5825, 0.0316, 0.4878], ["Y", 0.2191, 0.0333, 0.6756], ["O", 0.2158, 0.039, 0.8694], ["O", 0.6541, 0.3142, 0.8426], ["Y", 0.538, 0.5354, 0.711], ["O", 0.3111, 0.5384, 0.8337], ["O", 0.0768, 0.22, 0.825], ["O", 0.0111, 0.1908, 0.5727], ["O", 0.8051, 0.1906, 0.6279], ["Y", 0.4788, 0.9076, 0.6437], ["Y", 0.0397, 0.1874, 0.7564], ["O", 0.7516, 0.7828, 0.8857], ["O", 0.0432, 0.2259, 0.956], ["O", 0.658, 0.9004, 0.6801], ["O", 0.2598, 0.3196, 0.7603], ["O", 0.1915, 0.1854, 0.6343], ["O", 0.3367, 0.1048, 0.5491], ["O", 0.8141, 0.1729, 0.4881], ["O", 0.483, 0.5098, 0.8997], ["O", 0.7276, 0.5135, 0.9475], ["Y", 0.5659, 0.7223, 0.5702], ["O", 0.8036, 0.7631, 0.494], ["O", 0.1941, 0.2994, 0.8986], ["O", 0.3632, 0.3542, 0.9808], ["O", 0.9073, 0.4028, 0.467], ["Y", 0.5062, 0.4451, 0.8334], ["O", 0.6013, 0.6283, 0.8289], ["O", 0.0373, 0.3948, 0.6706], ["O", 0.5425, 0.2422, 0.9443], ["O", 0.3688, 0.875, 0.9803], ["Y", 0.8747, 0.4835, 0.7128], ["Y", 0.0283, 0.7702, 0.5145], ["Y", 0.7595, 0.7285, 0.6585], ["O", 0.2763, 0.9045, 0.625], ["O", 0.6205, 0.6261, 0.4645], ["Y", 0.0467, 0.414, 0.922], ["O", 0.709, 0.8158, 0.5992], ["Y", 0.9581, 0.9132, 0.7207], ["O", 0.976, 0.6552, 0.5654], ["O", 0.8048, 0.4836, 0.7838], ["O", 0.851, 0.1964, 0.7879], ["O", 0.2324, 0.7419, 0.5012], ["O", 0.0122, 0.385, 0.7564], ["O", 0.417, 0.5763, 0.5591], ["O", 0.181, 0.637, 0.6346], ["O", 0.9495, 0.9816, 0.8731], ["O", 0.9041, 0.2999, 0.889], ["O", 0.729, 0.3583, 0.7004], ["Y", 0.9974, 0.2203, 0.6426], ["O", 0.0671, 0.5748, 0.4838], ["Y", 0.2239, 0.3492, 0.83], ["Y", 0.7597, 0.9927, 0.6252], ["O", 0.9416, 0.7122, 0.8254], ["Y", 0.6324, 0.9292, 0.9051], ["Y", 0.0822, 0.7989, 0.6274], ["O", 0.7899, 0.8772, 0.7622], ["Y", 0.9239, 0.3704, 0.822], ["O", 0.4397, 0.4588, 0.4829], ["Y", 0.177, 0.4503, 0.72], ["Y", 0.5919, 0.9336, 0.7436], ["Y", 0.7758, 0.9814, 0.4976], ["Y", 0.826, 0.238, 0.5573], ["O", 0.2329, 0.3269, 0.4976], ["O", 0.1759, 0.7525, 0.8817], ["O", 0.5267, 0.4113, 0.7633], ["O", 0.2115, 0.4363, 0.5777], ["Y", 0.9484, 0.7936, 0.8894], ["O", 0.9972, 0.6946, 0.9479], ["O", 0.26, 0.7969, 0.794], ["Y", 0.8438, 0.5376, 0.5305], ["O", 0.3406, 0.5603, 0.7005], ["O", 0.5073, 0.4284, 0.6509], ["Y", 0.3861, 0.1683, 0.7466], ["Y", 0.7656, 0.6789, 0.7928], ["Y", 0.1952, 0.2349, 0.5652], ["Y", 0.5304, 0.1073, 0.8329], ["O", 0.0697, 0.4781, 0.8545], ["O", 0.7195, 0.6288, 0.7198], ["Y", 0.2752, 0.7348, 0.7257], ["O", 0.1363, 0.6163, 0.7502], ["O", 0.9656, 0.9416, 0.481], ["Y", 0.5347, 0.0898, 0.5575], ["O", 0.2092, 0.515, 0.9533], ["O", 0.2457, 0.0501, 0.9545], ["O", 0.476, 0.8985, 0.5695], ["O", 0.2084, 0.0901, 0.743], ["O", 0.8762, 0.8848, 0.9799], ["Y", 0.359, 0.5546, 0.6269], ["Y", 0.3027, 0.9026, 0.9058], ["Y", 0.2017, 0.983, 0.8029], ["O", 0.7167, 0.0443, 0.9555], ["O", 0.4017, 0.266, 0.8482], ["Y", 0.7193, 0.246, 0.9034]]}, "structure_after_r2scan": {"lattice_angstrom": [[11.229, 0.0, 0.0], [0.0, 11.229, 0.0], [0.0, 0.0, 31.531]], "sites_fractional": [["Ge", 0.0118, 0.0248, 0.4398], ["Ge", 0.2141, 0.237, 0.4495], ["Ge", 0.9947, 0.49, 0.4402], ["Ge", 0.2642, 0.7819, 0.4483], ["Ge", 0.4855, 0.9798, 0.4433], ["Ge", 0.7617, 0.2981, 0.4584], ["Ge", 0.5063, 0.5191, 0.4394], ["Ge", 0.7257, 0.7198, 0.4446], ["Ge", 0.3692, 0.1301, 0.4055], ["Ge", 0.3637, 0.6334, 0.4004], ["Ge", 0.8621, 0.1441, 0.4016], ["Ge", 0.8715, 0.6225, 0.3981], ["Si", 0.1248, 0.371, 0.3981], ["Si", 0.1292, 0.886, 0.3999], ["Si", 0.6298, 0.3791, 0.4023], ["Si", 0.6278, 0.8747, 0.3998], ["Si", 0.2535, 0.0039, 0.3566], ["Si", 0.2478, 0.4992, 0.3566], ["Si", 0.7536, 0.0026, 0.3573], ["Si", 0.7481, 0.4965, 0.3555], ["Ge", 0.9987, 0.2482, 0.3547], ["Ge", 0.0038, 0.755, 0.3571], ["Ge", 0.5022, 0.2514, 0.359], ["Ge", 0.5002, 0.7517, 0.356], ["Ge", 0.1264, 0.1236, 0.3116], ["Ge", 0.3736, 0.3764, 0.3116], ["Ge", 0.1264, 0.6236, 0.3116], ["Ge", 0.3736, 0.8764, 0.3116], ["Ge", 0.6264, 0.1236, 0.3116], ["Ge", 0.8736, 0.3764, 0.3116], ["Ge", 0.6264, 0.6236, 0.3116], ["Ge", 0.8736, 0.8764, 0.3116], ["Ge", 0.0014, 0.9986, 0.2661], ["Ge", 0.2486, 0.2514, 0.2661], ["Ge", 0.0014, 0.4986, 0.2661], ["Ge", 0.2486, 0.7514, 0.2661], ["Ge", 0.5014, 0.9986, 0.2661], ["Ge", 0.7486, 0.2514, 0.2661], ["Ge", 0.5014, 0.4986, 0.2661], ["Ge", 0.7486, 0.7514, 0.2661], ["Ge", 0.3736, 0.1236, 0.2216], ["Ge", 0.3736, 0.6236, 0.2216], ["Ge", 0.8736, 0.1236, 0.2216], ["Ge", 0.8736, 0.6236, 0.2216], ["Si", 0.1264, 0.3764, 0.2216], ["Si", 0.1264, 0.8764, 0.2216], ["Si", 0.6264, 0.3764, 0.2216], ["Si", 0.6264, 0.8764, 0.2216], ["Si", 0.2486, 0.9986, 0.1781], ["Si", 0.2486, 0.4986, 0.1781], ["Si", 0.7486, 0.9986, 0.1781], ["Si", 0.7486, 0.4986, 0.1781], ["Ge", 0.0014, 0.2514, 0.1781], ["Ge", 0.0014, 0.7514, 0.1781], ["Ge", 0.5014, 0.2514, 0.1781], ["Ge", 0.5014, 0.7514, 0.1781], ["Ge", 0.1264, 0.1236, 0.1336], ["Ge", 0.3736, 0.3764, 0.1336], ["Ge", 0.1264, 0.6236, 0.1336], ["Ge", 0.3736, 0.8764, 0.1336], ["Ge", 0.6264, 0.1236, 0.1336], ["Ge", 0.8736, 0.3764, 0.1336], ["Ge", 0.6264, 0.6236, 0.1336], ["Ge", 0.8736, 0.8764, 0.1336], ["Ge", 0.9998, 0.0007, 0.0873], ["Ge", 0.2514, 0.2468, 0.0881], ["Ge", 0.9998, 0.5026, 0.0876], ["Ge", 0.247, 0.7472, 0.0852], ["Ge", 0.5024, 0.0018, 0.0895], ["Ge", 0.7441, 0.2525, 0.088], ["Ge", 0.5011, 0.5021, 0.0858], ["Ge", 0.7468, 0.7497, 0.088], ["Ge", 0.3801, 0.1215, 0.0425], ["Ge", 0.3661, 0.612, 0.0369], ["Ge", 0.8584, 0.1167, 0.0439], ["Ge", 0.8681, 0.6232, 0.0417], ["Si", 0.1242, 0.3713, 0.0461], ["Si", 0.124, 0.8791, 0.0414], ["Si", 0.6353, 0.3856, 0.0412], ["Si", 0.6263, 0.8824, 0.0459], ["Si", 0.2713, 0.9799, 0.0005], ["Si", 0.2586, 0.4526, 0.9967], ["Si", 0.7584, 0.9787, 0.997], ["Si", 0.7785, 0.4801, 0.9941], ["Ge", 0.9784, 0.2588, 0.0063], ["Ge", 0.973, 0.772, 0.9995], ["Ge", 0.4959, 0.2699, 0.0001], ["Ge", 0.4851, 0.7747, 0.0038], ["O", 0.5081, 0.9014, 0.8146], ["O", 0.095, 0.8318, 0.6961], ["Y", 0.6613, 0.2793, 0.7673], ["Y", 0.4218, 0.7303, 0.8165], ["O", 0.8609, 0.4031, 0.5758], ["O", 0.5752, 0.2572, 0.5738], ["Y", 0.0049, 0.4896, 0.6115], ["O", 0.8678, 0.8449, 0.6535], ["O", 0.5717, 0.7652, 0.9577], ["O", 0.8902, 0.3878, 0.9835], ["O", 0.4206, 0.7497, 0.8901], ["O", 0.4733, 0.6807, 0.6364], ["Y", 0.8106, 0.9937, 0.8162], ["Y", 0.2994, 0.587, 0.9005], ["O", 0.0677, 0.8582, 0.5666], ["O", 0.6704, 0.0564, 0.865], ["O", 0.541, 0.0628, 0.6282], ["O", 0.3808, 0.8778, 0.4667], ["Y", 0.5326, 0.4191, 0.5404], ["O", 0.4284, 0.0239, 0.8973], ["Y", 0.3435, 0.1962, 0.9205], ["Y", 0.0357, 0.1169, 0.8902], ["O", 0.961, 0.0637, 0.6924], ["O", 0.4522, 0.7204, 0.7466], ["Y", 0.6065, 0.6303, 0.9076], ["O", 0.3144, 0.1089, 0.8038], ["Y", 0.5977, 0.2547, 0.6441], ["O", 0.6929, 0.3686, 0.5049], ["O", 0.9798, 0.9743, 0.779], ["O", 0.718, 0.0304, 0.5583], ["Y", 0.1099, 0.6323, 0.8202], ["O", 0.5449, 0.1147, 0.7618], ["Y", 0.2558, 0.9031, 0.5569], ["Y", 0.2391, 0.5027, 0.5179], ["O", 0.1164, 0.1204, 0.4669], ["O", 0.6484, 0.5548, 0.5615], ["O", 0.8846, 0.5902, 0.6578], ["O", 0.3761, 0.9695, 0.7033], ["O", 0.565, 0.022, 0.4891], ["Y", 0.1849, 0.0018, 0.6744], ["O", 0.1761, 0.9986, 0.8695], ["O", 0.6346, 0.2908, 0.8427], ["Y", 0.505, 0.5226, 0.7152], ["O", 0.3067, 0.5366, 0.8338], ["O", 0.0573, 0.1922, 0.8225], ["O", 0.9814, 0.1846, 0.5717], ["O", 0.7745, 0.1745, 0.6274], ["Y", 0.4528, 0.8844, 0.644], ["Y", 0.0034, 0.1655, 0.7527], ["O", 0.7259, 0.7801, 0.8859], ["O", 0.0228, 0.211, 0.9563], ["O", 0.6307, 0.8779, 0.6815], ["O", 0.2393, 0.3158, 0.7569], ["O", 0.1602, 0.155, 0.6329], ["O", 0.3095, 0.0868, 0.5507], ["O", 0.7925, 0.1646, 0.4878], ["O", 0.4693, 0.4986, 0.9041], ["O", 0.7274, 0.5244, 0.9496], ["Y", 0.5322, 0.7065, 0.5691], ["O", 0.7935, 0.7535, 0.4947], ["O", 0.1735, 0.2709, 0.8976], ["O", 0.3544, 0.3472, 0.983], ["O", 0.8872, 0.4013, 0.4685], ["Y", 0.4937, 0.4303, 0.8377], ["O", 0.5874, 0.6124, 0.8325], ["O", 0.0043, 0.3703, 0.6692], ["O", 0.536, 0.2347, 0.9473], ["O", 0.3606, 0.8707, 0.9831], ["Y", 0.843, 0.4602, 0.7114], ["Y", 0.007, 0.7589, 0.5142], ["Y", 0.7237, 0.7038, 0.6566], ["O", 0.2522, 0.8741, 0.6264], ["O", 0.611, 0.6222, 0.4651], ["Y", 0.0333, 0.3891, 0.9195], ["O", 0.6701, 0.8032, 0.5998], ["Y", 0.9189, 0.8886, 0.7199], ["O", 0.9551, 0.6381, 0.5653], ["O", 0.7795, 0.4591, 0.7838], ["O", 0.8235, 0.1767, 0.7878], ["O", 0.2126, 0.7476, 0.5009], ["O", 0.9839, 0.363, 0.7543], ["O", 0.3891, 0.5573, 0.5603], ["O", 0.1494, 0.6084, 0.6377], ["O", 0.9185, 0.968, 0.8734], ["O", 0.885, 0.2771, 0.8879], ["O", 0.6992, 0.3336, 0.7012], ["Y", 0.9675, 0.1966, 0.6413], ["O", 0.0595, 0.5648, 0.4841], ["Y", 0.2161, 0.3084, 0.8275], ["Y", 0.7303, 0.9748, 0.6263], ["O", 0.919, 0.687, 0.8281], ["Y", 0.5977, 0.9157, 0.9066], ["Y", 0.0414, 0.7657, 0.6276], ["O", 0.7515, 0.8558, 0.7676], ["Y", 0.9062, 0.3494, 0.8203], ["O", 0.4239, 0.459, 0.4819], ["Y", 0.1443, 0.4388, 0.7181], ["Y", 0.5532, 0.9055, 0.7443], ["Y", 0.7589, 0.973, 0.4979], ["Y", 0.7931, 0.2277, 0.5573], ["O", 0.2276, 0.3121, 0.4984], ["O", 0.1668, 0.7267, 0.881], ["O", 0.5033, 0.3968, 0.7673], ["O", 0.1816, 0.4165, 0.5772], ["Y", 0.921, 0.7827, 0.8895], ["O", 0.0016, 0.7189, 0.9491], ["O", 0.2352, 0.7897, 0.7921], ["Y", 0.8138, 0.5298, 0.5303], ["O", 0.3111, 0.5457, 0.7009], ["O", 0.4742, 0.4073, 0.6545], ["Y", 0.351, 0.1609, 0.7415], ["Y", 0.7437, 0.6536, 0.7928], ["Y", 0.168, 0.2177, 0.5645], ["Y", 0.49, 0.0977, 0.8327], ["O", 0.0592, 0.4517, 0.8522], ["O", 0.6952, 0.6082, 0.7199], ["Y", 0.2459, 0.7201, 0.7248], ["O", 0.1113, 0.6014, 0.7516], ["O", 0.9509, 0.935, 0.4808], ["Y", 0.5064, 0.0709, 0.5577], ["O", 0.1918, 0.4935, 0.9534], ["O", 0.2301, 0.0396, 0.9562], ["O", 0.4454, 0.8824, 0.5697], ["O", 0.1757, 0.0775, 0.7379], ["O", 0.8648, 0.8872, 0.9843], ["Y", 0.3328, 0.5352, 0.6286], ["Y", 0.2796, 0.8858, 0.907], ["Y", 0.1698, 0.9764, 0.8011], ["O", 0.6983, 0.0331, 0.9548], ["O", 0.3916, 0.2686, 0.8592], ["Y", 0.7013, 0.2156, 0.9017]]}, "definitions": "The barrier for holes is the channel's valence edge less the insulator's, and that for electrons is the insulator's conduction edge less the channel's. By our own rule, the glass's valence edge passes over one filled level for every 20 anions, which in oxides usually puts it 0.2 to 0.7 eV under the highest, and with nitrogen can put it further. Its conduction edge passes over up to as many empty levels that are spread over fewer than ten atoms.", "run_times": ["r²SCAN and HSE06 on the channel's crystal in our DFT code (8 atoms): 227 s on 16 vCPUs (AMD EPYC).", "melt, quench and vibrations of the glass with PET-MAD, 6 runs (100 atoms): 794 to 1,457 s each on 4 vCPUs (AMD EPYC, Intel Xeon).", "r²SCAN relaxation of the glass in our DFT code, 6 runs (100 atoms): 71 to 793 s each on 16 vCPUs (AMD EPYC, Intel Xeon).", "levels of the glass in our DFT code, once with HSE06 and twice with dielectric-dependent PBE0, 6 runs (100 atoms): 268 to 374 s each on 16 vCPUs (AMD EPYC, Intel Xeon).", "melt and quench of the insulator on the channel with PET-MAD, 10 runs (219 atoms): 1,031 to 1,773 s each on 16 vCPUs (AMD EPYC).", "r²SCAN relaxation of the stack in our DFT code, 10 runs (219 atoms): 198 to 738 s each on 16 vCPUs (AMD EPYC, Intel Xeon)."]}